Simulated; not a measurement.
{"formula": "Sc4IrBi", "space_group": "P2_1/m", "property": "magnetic ground state among collinear orders", "method": {"name": "r²SCAN", "program": "dft", "known_error": "On metals with no moment on V to Ni or in an f shell in our tests, it told rightly whether a magnet has a net moment or is an antiferromagnet in 4 of 7, gave moments to 7 of 18 that have no magnetic order, and made weak magnets' moments several times too large. Its competing phases and elements may have used any of our builds. Put on one zero, their energies agreed within 0.13 meV per atom in nine of ten, but about one magnetic run in fifty ended in another state."}, "notes": ["The moments are spins alone, and a site's is that within a sphere whose radius is about 0.4 of its atom's shortest bond.", "A label such as Sc1 counts that element's sites, in the structure's order.", "The values with spin–orbit coupling rest on a further run, with no atom moved and the spins started along c. All the others leave it out.", "The polarisation is averaged over about 0.1 eV."], "caution": "Some of these results are doubtful; see the notes after them.", "values": {"magnetic_order": "ferromagnetic", "kind_of_order_is_decided_in_this_method": false, "net_moment_μB_per_formula_unit": 1.16, "magnetisation_T": 0.1, "site_moments_μB": {"Sc1": 0.05, "Sc2": 0.27, "Sc3": 0.14}, "spin_polarisation_at_fermi_level_percent": 20, "with_spin_orbit": {"sizes_of_spin_moments_μB": {"Sc": {"from": 0.05, "to": 0.26}}, "net_spin_moment_μB_per_formula_unit": 1.13}, "without_it_on_the_same_k_points": {"sizes_of_spin_moments_μB": {"Sc": {"from": 0.05, "to": 0.26}}, "net_spin_moment_μB_per_formula_unit": 1.13}, "list_of_orders": [{"order": "parallel spins", "energy_meV_per_magnetic_atom": 0}, {"order": "spins opposed in none of the Sc3–Sc3 pairs at 3.13 Å and all at 4.12 Å", "energy_meV_per_magnetic_atom": 3.2}, {"order": "spins opposed in all of the Sc3–Sc3 pairs at 3.13 Å and half at 4.12 Å", "energy_meV_per_magnetic_atom": 6.0}, {"order": "no moments", "energy_meV_per_magnetic_atom": 16.0}]}, "structure": {"cell": {"a": 5.449, "b": 6.091, "c": 8.132, "beta": 99.04}, "sites": [["Sc", "2e", 0.139, 0.25, 0.0504], ["Sc", "2e", 0.803, 0.25, 0.6695], ["Sc", "4f", 0.3292, 0.5067, 0.7551], ["Ir", "2e", 0.6413, 0.25, 0.9638], ["Bi", "2e", 0.2296, 0.25, 0.4251]], "relaxed_in": "r²SCAN", "starting_structure": "a calculated one from the Alexandria database"}, "ground_state": {"method": "r²SCAN", "program": "dft", "energy_above_hull_meV_per_atom": 83}, "notes_on_the_results": {"notes": ["By their coarse meshes of k-points, the list's energies can be several meV off.", "The magnetic order is undecided, since the lowest states are too close to rank with confidence. One of them has opposed spins and no net moment, and the values are for another. DFT often gives a metal weak moments that the real one lacks, so this one's may not be real.", "This is the lowest state found from 11 collinear starts. The list's distances and energies, per magnetic atom, are from rougher runs with fewer k-points, on the structure relaxed from parallel spins. With the two compared states relaxed and with the full k-points, the best other state lies 2.0 meV per magnetic atom higher. The atoms that count as magnetic here are 3/4 of the Sc."]}}